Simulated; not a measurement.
{"formula": "Sr2HfGeO6", "space_group": "P4/mmm", "property": "effective masses", "method": {"name": "r²SCAN without spin–orbit coupling or phonons, as the bare bands' conductivity masses, averaged over each edge's carriers at 300 K", "program": "The DFT code and BoltzTraP2 26.3.1", "known_error": "In our tests against HSE06 with spin–orbit coupling, r²SCAN's mean masses were 8% off for the electrons of 12 semiconductors and 13% off for the holes of nine, which were mostly too light."}, "notes": ["A carrier's mass is the harmonic mean over directions.", "The distance to the next band is the least at one k-point, among the states within 0.1 eV of the edge.", "The remaining notes are on the crystal's structure and ground state.", "The gap in r²SCAN is typically 20 to 30% too narrow, by our tests."], "values": {"electron_mass_mₑ": 0.35, "electron_masses_by_direction_mₑ": {"in the ab plane": 0.46, "along c": 0.24}, "electron_density_of_states_mass_mₑ": 0.37, "effective_density_of_conduction_states_at_300_K_per_cm3": 5.6e+18, "conduction_bottom_at": "Γ", "distance_to_the_next_conduction_band_eV": 1.6, "hole_mass_mₑ": 2.0, "hole_masses_by_direction_mₑ": {"in the ab plane": 2.1, "along c": 1.9}, "hole_density_of_states_mass_mₑ": 5.4, "effective_density_of_valence_states_at_300_K_per_cm3": 3.2e+20, "valence_top_at": "M", "distance_to_the_next_valence_band_eV": 0.0}, "structure": {"cell": {"a": 4.02, "c": 7.783}, "sites": [["Sr", "2g", 0, 0, 0.2667], ["Hf", "1c", 0.5, 0.5, 0], ["Ge", "1d", 0.5, 0.5, 0.5], ["O", "2e", 0, 0.5, 0.5], ["O", "2f", 0, 0.5, 0], ["O", "2h", 0.5, 0.5, 0.267]], "relaxed_in": "r²SCAN", "starting_structure": "a calculated one from the Alexandria database"}, "ground_state": {"method": "r²SCAN", "program": "dft", "energy_above_hull_meV_per_atom": 69, "magnetic_order": "none"}, "notes_on_the_results": {"notes": ["Two bands meet at the valence top, to within 5 meV."]}, "run_times": {"this_property": ["r²SCAN single point with band energies, 2 runs (10 atoms, 64 k-points): 7 s (bands at 54 k-points) and 11 s (bands at 67 k-points) on 4 vCPUs (AMD EPYC).", "r²SCAN single point with band energies, 4 runs (10 atoms, 64 k-points): from 8 s (bands at 244 k-points) to 10 s (bands at 320 k-points) on 16 vCPUs (AMD EPYC), summing to 36 s.", "BoltzTraP2, band interpolation and Boltzmann transport (10 atoms, 5 bands, 562 irreducible k-points): 27 s on 4 vCPUs (AMD EPYC).", "Together these used 13 vCPU-minutes."]}}